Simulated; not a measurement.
{"formula": "Ba2CuMgMn2F14", "space_group": "P-1", "property": "relaxed structure and formation energy", "method": {"name": "r²SCAN+U (U = 1.7 eV on Mn)", "program": "dft", "known_error": "On oxides and halides with a U in our tests, it missed measured formation enthalpies by 0.03 eV per atom and volumes by 1% on average. Its competing phases and elements may have used any of our builds. Put on one zero, their energies agreed within 0.13 meV per atom in nine of ten, but about one magnetic run in fifty ended in another state."}, "notes": ["The hull is built from a list of measured and predicted phases of these elements, in the same method. Most of those were relaxed by a learned potential and then loosely by DFT, which in a few left the potential's cell as it was.", "The energies of the metals with a U, and of O₂, F₂ and Cl₂, each have a shift that is fitted to measured formation enthalpies.", "In our tests on fluorides of Cr and Co, the method favoured the metal's higher valence by about 0.2 eV per metal atom, which bears on the energy above the hull.", "A label such as Ba1 counts that element's sites, in the structure's order.", "r²SCAN+U can choose the wrong magnetic order, or give one to a crystal that really has none."], "caution": "Some of these results are doubtful; see the notes after them.", "structure": {"cell": {"a": 5.259, "b": 7.296, "c": 14.598, "alpha": 86.81, "beta": 89.84, "gamma": 70.61}, "sites": [["Ba", "2i", 0.2419, 0.3715, 0.3734], ["Ba", "2i", 0.3777, 0.3629, 0.8773], ["Cu", "1a", 0, 0, 0], ["Cu", "1b", 0, 0, 0.5], ["Mg", "2i", 0.0328, 0.0304, 0.7503], ["Mn", "2i", 0.3689, 0.2403, 0.1278], ["Mn", "2i", 0.3936, 0.2321, 0.6244], ["F", "2i", 0.025, 0.0813, 0.374], ["F", "2i", 0.0924, 0.2729, 0.5443], ["F", "2i", 0.0966, 0.205, 0.2089], ["F", "2i", 0.0992, 0.3007, 0.729], ["F", "2i", 0.1131, 0.8875, 0.122], ["F", "2i", 0.1497, 0.4839, 0.0908], ["F", "2i", 0.2352, 0.1438, 0.012], ["F", "2i", 0.3423, 0.7784, 0.2865], ["F", "2i", 0.3428, 0.4909, 0.5986], ["F", "2i", 0.3666, 0.7134, 0.9529], ["F", "2i", 0.3708, 0.8367, 0.4909], ["F", "2i", 0.384, 0.995, 0.8341], ["F", "2i", 0.4065, 0.9844, 0.6586], ["F", "2i", 0.4785, 0.6377, 0.7725]], "relaxed_in": "r²SCAN+U (U = 1.7 eV on Mn)", "before_relaxation": {"source": "a calculated one from the Materials Project", "space_group": "P1", "cell": {"a": 5.332, "b": 7.475, "c": 14.836, "alpha": 86.4, "beta": 89.93, "gamma": 69.14}, "sites": [["Ba", "1a", 0, 0, 0], ["Ba", "1a", 0.1495, 0.0014, 0.4998], ["Ba", "1a", 0.3691, 0.2629, 0.7531], ["Ba", "1a", 0.5189, 0.263, 0.2534], ["Cu", "1a", 0.7589, 0.6327, 0.6269], ["Cu", "1a", 0.7596, 0.6311, 0.1267], ["Mg", "1a", 0.6947, 0.6317, 0.8767], ["Mg", "1a", 0.8239, 0.6361, 0.3768], ["Mn", "1a", 0.1185, 0.8706, 0.7531], ["Mn", "1a", 0.1611, 0.8694, 0.253], ["Mn", "1a", 0.3573, 0.3928, 0.0001], ["Mn", "1a", 0.4004, 0.394, 0.5001], ["F", "1a", 0.069, 0.4137, 0.9161], ["F", "1a", 0.1153, 0.1261, 0.2259], ["F", "1a", 0.1313, 0.4704, 0.1164], ["F", "1a", 0.1391, 0.3495, 0.5808], ["F", "1a", 0.1582, 0.6392, 0.4645], ["F", "1a", 0.1658, 0.6234, 0.2885], ["F", "1a", 0.2079, 0.3053, 0.3981], ["F", "1a", 0.312, 0.9573, 0.8554], ["F", "1a", 0.3549, 0.6379, 0.964], ["F", "1a", 0.3597, 0.6253, 0.7886], ["F", "1a", 0.3802, 0.9157, 0.6725], ["F", "1a", 0.388, 0.7918, 0.1367], ["F", "1a", 0.4021, 0.1368, 0.0284], ["F", "1a", 0.4468, 0.8491, 0.3377], ["F", "1a", 0.5471, 0.4738, 0.6159], ["F", "1a", 0.612, 0.1384, 0.5293], ["F", "1a", 0.6393, 0.3054, 0.8974], ["F", "1a", 0.6567, 0.7278, 0.502], ["F", "1a", 0.6625, 0.3477, 0.0805], ["F", "1a", 0.6689, 0.4154, 0.4167], ["F", "1a", 0.7497, 0.539, 0.2521], ["F", "1a", 0.7694, 0.7245, 0.0014], ["F", "1a", 0.8492, 0.8501, 0.8368], ["F", "1a", 0.8568, 0.9148, 0.1725], ["F", "1a", 0.8614, 0.5377, 0.7521], ["F", "1a", 0.8766, 0.9522, 0.356], ["F", "1a", 0.908, 0.1264, 0.7242], ["F", "1a", 0.9714, 0.7917, 0.6378]]}}, "values": {"formation_energy_eV_per_atom": -3.246, "energy_above_hull_meV_per_atom": 26, "band_gap_eV": 1.55, "gap_is_direct": true, "least_direct_gap_eV": 1.55, "density_g_per_cm3": 4.65, "volume_Å3_per_atom": 13.19, "magnetic_order": "ferrimagnetic", "kind_of_order_is_decided_in_this_method": false, "net_moment_μB_per_formula_unit": 7.0, "dimensions_of_bonding": 3, "is_polar": false, "nearest_neighbours_Å": {"Mn–F": 1.82, "Cu–F": 1.88, "Mg–F": 2.05, "Ba–F": 2.58}, "neighbours": {"Ba1 and Ba2": "10 F at 2.58 to 3.09 Å [more F from 3.37 Å]", "Cu1": "6 F (2 at 1.88, 2 at 1.93 and 2 at 2.46 Å) [CuF₆ octahedron, uneven bonds, angles 84 to 96°]", "Cu2": "6 F (2 at 1.92, 2 at 1.93 and 2 at 2.33 Å) [CuF₆ octahedron, uneven bonds, angles 84 to 96°]", "Mg": "7 F at 2.05 to 2.32 Å", "Mn1 and Mn2": "6 F at 1.82 to 2.13 Å [MnF₆ octahedron, uneven bonds, angles 82 to 101°]", "F1 and F5": "1 Cu at 1.92 to 1.93 Å, 1 Mg at 2.06 to 2.09 Å and 1 Ba at 2.69 to 2.72 Å", "F2 and F10": "1 Mn at 1.90 to 1.92 Å, 1 Cu at 2.33 to 2.46 Å (Mn–F–Cu 117 to 118°) and 2 Ba at 2.74 to 2.93 Å", "F3, F8 and F12": "1 Mn at 1.83 to 1.93 Å, 1 Mg at 2.05 to 2.15 Å and 1 Ba at 2.78 to 2.96 Å", "F4": "1 Mg at 2.12 Å, 1 Mn at 2.13 Å and 2 Ba at 2.76 and 2.82 Å", "F6": "1 Mn at 1.82 Å and 2 Ba at 2.67 and 3.09 Å", "F7 and F11": "1 Cu at 1.88 to 1.93 Å, 1 Mn at 2.07 to 2.08 Å (Cu–F–Mn 129 to 131°) and 1 Ba at 2.72 to 2.83 Å", "F9 and F14": "1 Mn at 1.83 to 2.04 Å and 2 Ba at 2.58 to 2.94 Å", "F13": "1 Mn at 1.83 Å, 1 Mg at 2.32 Å and 1 Ba at 2.71 Å"}, "shortest_distances_of_other_pairs_Å": {"Mg–Mn": 3.27, "Ba–Mn": 3.56, "Cu–Mn": 3.6, "Cu–Mg": 3.65, "Ba–Cu": 3.75}, "lowest_mixture_of_other_formulas": [{"formula": "BaMnF5", "space_group": "P2_12_12_1", "share_of_atoms": 0.7, "formation_energy_eV_per_atom": -3.454, "structure_is_from": "the Materials Project"}, {"formula": "CuF2", "space_group": "P2_1/c", "share_of_atoms": 0.15, "formation_energy_eV_per_atom": -1.847, "structure_is_from": "the Materials Project"}, {"formula": "MgF2", "space_group": "P4_2/mnm", "share_of_atoms": 0.15, "formation_energy_eV_per_atom": -3.849, "structure_is_from": "the Materials Project"}], "energy_above_that_mixture_meV_per_atom": 26}, "notes_on_the_results": {"notes": ["DFT reaches this structure both by itself and after a learned potential has taken the relaxation's first steps. No distortion of lower symmetry was looked for, except any that an order of spins or orbitals brings, so the crystal may be unstable against one.", "The crystal's relaxation began in space group P1 with 40 atoms in the primitive cell, and ended within 0.03 Å of the higher symmetry of space group P-1.", "Through its 10 F, Ba1 shares a face with 1 Mn, edges with 1 Ba, 1 Cu, 1 Mg and 2 Mn, and corners with 4 Ba, 2 Cu, 2 Mg and 2 Mn. Through its 10 F, Ba2 shares a face with 1 Mn, edges with 1 Ba, 1 Cu, 2 Mg and 2 Mn, and corners with 4 Ba, 2 Cu and 2 Mn. Through its 6 F, each Cu shares edges with 2 Ba, and corners with 4 Ba, 2 Mg and 4 Mn. Through its 7 F, Mg shares edges with 3 Ba and 1 Mn, and corners with 2 Ba, 2 Cu and 3 Mn. Through its 6 F, Mn1 shares a face with 1 Ba, edges with 2 Ba, and corners with 2 Ba, 2 Cu and 2 Mg. Through its 6 F, Mn2 shares a face with 1 Ba, edges with 2 Ba and 1 Mg, and corners with 2 Ba, 2 Cu and 1 Mg.", "The formation energy is relative to bcc Ba, fcc Cu, hcp Mg, Mn's fitted energy and F₂'s fitted energy.", "No other structure of this formula was found to lie lower.", "The magnetic order is undecided, since the lowest states are too close to rank with confidence.", "Occupations of the d shells' natural orbitals, out of 1 for each spin, with U = 1.7 eV on Mn: Mn1, majority 1.00, 0.99 × 3, 0.35 and minority 0.21, 0.14, 0.08, 0.07, 0.06; Mn2, majority 1.00 × 2, 0.99 × 2, 0.35 and minority 0.22, 0.13, 0.08, 0.07, 0.06.", "The electrons with a U may settle in several states, and this is the lowest that a search found in this cell.", "The band gap is direct, at the zone-boundary point k = (0, 0.5, 0). Both edges of the gap belong to the majority spin. The valence bands are as high at the zone-boundary point k = (0, 0.5, 0.5), to within 0.01 eV. Here k is in the reciprocal axes of the conventional cell.", "The crystal has moments on Cu, which has no U, and in our tests on such compounds the gap in r²SCAN+U was typically a third of HSE06's."]}, "run_times": {"relaxation_and_ground_state": ["The learned potential PET-OMat, first guess at the structure, which DFT may not use (40 atoms): 12 s on 4 vCPUs (AMD EPYC).", "r²SCAN+U single point, 70 runs (spin-polarised): from 21 s (40 atoms, 16 k-points, light settings) to 57 s (80 atoms, 12 k-points, light settings) on 16 vCPUs (AMD EPYC), summing to 39 min.", "r²SCAN+U search for the lowest filling of the orbitals, 3 runs (40 atoms, 6 k-points, spin-polarised, light settings): 70 s to 7.5 min each on 4 vCPUs (AMD EPYC), summing to 14 min.", "r²SCAN+U relaxation, 8 runs (spin-polarised): from 47 s (40 atoms, 16 k-points, 8 steps) to 6.1 min (80 atoms, 56 k-points, 2 steps) on 16 vCPUs (AMD EPYC), summing to 22 min.", "r²SCAN+U single point with band energies, 2 runs (40 atoms, 112 k-points, spin-polarised): 2.9 min (bands at 14 k-points) and 3.7 min (bands at 68 k-points) on 16 vCPUs (AMD EPYC).", "Together these used 19 vCPU-hours."]}}